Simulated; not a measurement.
{"formula": "Ni2NbAl", "space_group": "Fm-3m", "property": "phonon-limited electrical resistivity", "method": {"name": "An attempt at harmonic phonons and their coupling to the electrons by linear response in r²SCAN, without spin–orbit coupling", "program": "dft", "known_error": "In our tests, several metals that have been made had an imaginary phonon in PBEsol, and of the 48 that didn't, three had one in r²SCAN."}, "notes": ["The remaining notes are on the crystal's structure and ground state.", "A real form can lie above another if it is made at high pressure or temperature. DFT can also misrank two forms, as r²SCAN puts rutile above anatase, and hcp Co above bcc."], "values": {"resistivity_300K_microohm_cm": null}, "structure": {"cell": {"a": 5.948}, "sites": [["Ni", "8c", 0.25, 0.25, 0.25], ["Nb", "4a", 0, 0, 0], ["Al", "4b", 0.5, 0.5, 0.5]], "relaxed_in": "r²SCAN", "starting_structure": "a calculated one from the Materials Project"}, "ground_state": {"method": "r²SCAN", "program": "dft", "energy_above_hull_meV_per_atom": 19, "magnetic_order": "none"}, "notes_on_the_results": {"notes": ["No value is given. In r²SCAN it has an imaginary harmonic phonon, of 4.4i meV at q = (0.67, 0.67, 0) in the reciprocal axes of the cell that is given. The crystal may distort, or be held by its atoms' own motion, or the functional may be wrong. A mode this small can also come from too few k-points. In that phonon, Ni has 84% of the atoms' mean square displacement. Of the mean square motion between Ni and its nearest neighbours (Nb and Al), 11% is along the bonds and the rest across them. The run stops at the first phonon past about 2.5i meV, so any that it hadn't reached may be more strongly imaginary.", "The remaining notes are on the crystal's structure and ground state.", "The crystal lies 19 meV per atom above another structure of this formula, one from Alexandria in space group P6_3/mmc."]}, "run_times": {"this_property": ["r²SCAN single point (4 atoms, 6×6×6 k-mesh): 4 s on 4 vCPUs (AMD EPYC).", "r²SCAN relaxation, 2 runs (4 atoms): 6 s (9×9×9 k-mesh, 4 steps) and 12 s (16×16×16 k-mesh, 3 steps) on 4 vCPUs (AMD EPYC).", "r²SCAN DFPT electron–phonon coupling with its ground state, Boltzmann resistivity and Eliashberg equations, stopped early after an imaginary phonon (4 atoms, 9×9×9 k-mesh, 3×3×3 q-mesh): 7.0 min on 16 vCPUs (AMD EPYC).", "Together these used 1.9 vCPU-hours."]}}